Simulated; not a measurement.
{"formula": "Ca3Ni2In5", "space_group": "P4/mbm", "property": "plasma frequency and Fermi velocity", "method": {"name": "r²SCAN", "program": "The DFT code and BoltzTraP2 26.3.1", "known_error": "In our tests on 28 metals, its plasma frequencies missed the measured ones by 13% in the median and were mostly too high, most of all in the magnets Fe and FeSn, at 1.7 and 2.6 times the measured."}, "notes": ["BoltzTraP2 interpolated the bands from 5642 irreducible k-points. The sums over the Fermi surface are at 300 K, without spin–orbit coupling. The plasma frequency is Drude's, unscreened. All electrons are taken to have one mean free path λ, which isn't calculated. Correlations that make electrons heavier are left out."], "structure": {"cell": {"a": 10.421, "c": 4.156}, "sites": [["Ca", "2a", 0, 0, 0], ["Ca", "4g", 0.1771, 0.6771, 0], ["Ni", "4g", 0.3826, 0.8826, 0], ["In", "2c", 0, 0.5, 0.5], ["In", "8j", 0.0682, 0.2215, 0.5]], "relaxed_in": "r²SCAN", "starting_structure": "a calculated one from the Alexandria database"}, "values": {"plasma_frequency_eV": 3.72, "rms_fermi_velocity_1e5_m_per_s": 4.96, "resistivity_times_mean_free_path_1e-16_ohm_m2": 20.0, "lowest_plasma_frequency_eV": 3.18, "highest_plasma_frequency_eV": 4.62, "resistivity_times_mean_free_path_along_best_axis_1e-16_ohm_m2": 12.0, "resistivity_times_mean_free_path_along_worst_axis_1e-16_ohm_m2": 30.2}, "ground_state": {"method": "r²SCAN", "program": "dft", "energy_above_hull_meV_per_atom": 28, "magnetic_order": "none"}, "notes_on_the_results": {"notes": ["The plasma frequency is 3.18 eV in the ab plane and 4.62 along c, with a root mean square of 3.72. On their own k-mesh, these sums have 0.49 states per eV and atom at the Fermi level.", "The resistivity times λ is 30.2 × 10⁻¹⁶ Ω m² in the ab plane and 12.0 along c, with a harmonic mean of 20.0."]}, "run_times": {"this_property": ["r²SCAN single point with band energies, 20 runs (20 atoms, 108 k-points): from 9 s (bands at 33 k-points) to 2.5 min (bands at 940 k-points) on 16 vCPUs, summing to 26 min.", "BoltzTraP2, band interpolation and Boltzmann transport, 6 runs (20 atoms, 12 bands): from 3 s (33 irreducible k-points) to 34 s (2,155 irreducible k-points) on 4 vCPUs (Intel Xeon), summing to 61 s.", "BoltzTraP2, band interpolation and Boltzmann transport (20 atoms, 12 bands, 5,642 irreducible k-points): 2.5 min on 32 vCPUs (Intel Xeon).", "Together these used 8.4 vCPU-hours."]}}